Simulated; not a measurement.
{"formula": "Sc2In4O9", "space_group": "P-3c1", "property": "phonon spectrum", "method": {"name": "harmonic phonons by finite displacements in r²SCAN", "program": "The DFT code for the forces and phonopy 4.13 for the interpolation, with our own scripts for the force constants and sums", "known_error": "In our tests of r²SCAN on insulators without moments, the highest optical frequency at Γ, without any longitudinal shift, was typically 1.3% from the measured one (91 crystals) and the entropy at 298 K 1.2% (62), with nine in ten within about 6 and 4%, but one soft polar mode was 30% too low."}, "notes": ["The force constants are from frozen waves at 4 distinct wavevectors, on a superlattice that is at least 10 Å across.", "The LO–TO splitting is from Born charges and ε∞ found by perturbation theory with r²SCAN.", "The optical frequencies at Γ are without the shift of the longitudinal modes.", "The sums over the modes are given whether or not the crystal survives to each temperature, and leave out anharmonicity and thermal expansion.", "An instability between the calculated wavevectors could be missed, as could a weak one to a uniform strain.", "The Debye temperature is that of a Debye spectrum with the same mean frequency, and can lie far from the usual one, which rests on the sound waves.", "The dispersion's lines are in the reciprocal axes of the conventional cell, and run from Γ up to the wave that doubles the primitive cell. A point with * is interpolated, which is least sure for the lowest branches, and can make a real mode imaginary. At ζ = 0 the longitudinal modes have their shift for that direction.", "The remaining notes are on the crystal's structure and ground state.", "The gap in r²SCAN is typically 20 to 30% too narrow, by our tests."], "values": {"has_imaginary_modes": false, "highest_frequency_cm-1": 650, "optical_frequencies_at_gamma_cm-1": [76, 76, 77, 77, 111, 119, 121, 132, 132, 153, 153, 158, 158, 176, 178, 183, 183, 191, 195, 195, 211, 211, 221, 250, 250, 257, 257, 266, 266, 271, 271, 272, 272, 275, 288, 288, 292, 292, 310, 310, 313, 316, 316, 318, 318, 323, 362, 376, 377, 377, 379, 384, 386, 386, 394, 395, 395, 408, 408, 412, 412, 414, 414, 477, 477, 477, 486, 491, 491, 513, 515, 521, 521, 536, 544, 544, 560, 561, 561, 565, 571, 571, 622, 622, 635, 636, 643], "highest_longitudinal_frequency_at_gamma_cm-1": 650, "frequencies_at_zone_boundary_cm-1": {"A": [39, 39, 39, 39, 69, 69, 110, 110, 110, 110, 122, 122, 165, 165, 169, 169, 169, 169, 170, 170, 205, 205, 205, 205, 211, 211, 253, 253, 253, 253, 268, 268, 268, 268, 278, 278, 278, 278, 305, 305, 305, 305, 316, 316, 316, 316, 318, 318, 366, 366, 380, 380, 381, 381, 381, 381, 396, 396, 400, 400, 400, 400, 414, 414, 414, 414, 483, 483, 483, 483, 495, 495, 530, 530, 532, 532, 532, 532, 563, 563, 567, 567, 567, 567, 622, 622, 636, 636, 643, 643], "M": [91, 95, 103, 104, 105, 106, 109, 111, 114, 124, 125, 130, 130, 137, 142, 148, 159, 160, 165, 177, 185, 190, 191, 195, 198, 203, 250, 252, 256, 260, 262, 267, 270, 272, 272, 278, 286, 286, 292, 293, 298, 306, 309, 313, 316, 319, 334, 335, 341, 353, 355, 360, 362, 370, 378, 380, 401, 403, 408, 414, 428, 431, 434, 448, 451, 453, 458, 460, 470, 474, 477, 490, 491, 497, 504, 515, 520, 524, 557, 578, 589, 595, 601, 603, 605, 611, 622, 626, 628, 637], "L": [94, 94, 102, 102, 105, 105, 110, 110, 119, 119, 127, 127, 135, 135, 143, 143, 162, 162, 172, 172, 183, 183, 193, 193, 201, 201, 251, 251, 260, 260, 268, 268, 270, 270, 273, 273, 282, 282, 290, 290, 304, 304, 309, 309, 323, 323, 330, 330, 351, 351, 356, 356, 366, 366, 379, 379, 403, 403, 412, 412, 423, 423, 448, 448, 452, 452, 457, 457, 474, 474, 477, 477, 500, 500, 508, 508, 522, 522, 567, 567, 594, 594, 599, 599, 609, 609, 625, 625, 632, 632]}, "dispersion_cm-1": {"(ζ, 0, 0)": {"ζ = 0": [0, 0, 0, 76, 76, 77, 77, 111, 119, 121, 132, 132, 153, 153, 158, 158, 176, 178, 183, 183, 191, 195, 195, 211, 211, 221, 250, 250, 257, 257, 266, 266, 271, 272, 272, 273, 275, 288, 292, 292, 298, 310, 310, 313, 316, 316, 318, 323, 341, 362, 376, 377, 377, 379, 384, 386, 386, 394, 395, 395, 408, 409, 412, 412, 414, 470, 477, 477, 486, 491, 491, 513, 515, 521, 521, 536, 544, 544, 560, 560, 561, 565, 571, 571, 622, 622, 635, 636, 643, 650], "ζ = 1/4*": [57, 61, 82, 86, 93, 98, 113, 117, 117, 121, 124, 139, 140, 149, 157, 160, 165, 168, 169, 177, 181, 188, 190, 192, 202, 206, 248, 253, 260, 261, 264, 266, 269, 273, 274, 279, 284, 286, 291, 293, 298, 308, 309, 315, 317, 321, 329, 330, 346, 346, 353, 353, 366, 368, 379, 384, 397, 400, 410, 410, 418, 418, 437, 449, 449, 451, 459, 466, 475, 482, 483, 498, 502, 512, 512, 522, 526, 537, 552, 568, 572, 581, 584, 594, 617, 619, 630, 632, 635, 645], "ζ = 1/2": [91, 95, 103, 104, 105, 106, 109, 111, 114, 124, 125, 130, 130, 137, 142, 148, 159, 160, 165, 177, 185, 190, 191, 195, 198, 203, 250, 252, 256, 260, 262, 267, 270, 272, 272, 278, 286, 286, 292, 293, 298, 306, 309, 313, 316, 319, 334, 335, 341, 353, 355, 360, 362, 370, 378, 380, 401, 403, 408, 414, 428, 431, 434, 448, 451, 453, 458, 460, 470, 474, 477, 490, 491, 497, 504, 515, 520, 524, 557, 578, 589, 595, 601, 603, 605, 611, 622, 626, 628, 637]}, "(ζ, ζ, 0)": {"ζ = 0": [0, 0, 0, 76, 76, 77, 77, 111, 119, 121, 132, 132, 153, 153, 158, 158, 176, 178, 183, 183, 191, 195, 195, 211, 211, 221, 250, 250, 257, 257, 266, 266, 271, 272, 272, 273, 275, 288, 292, 292, 298, 310, 310, 313, 316, 316, 318, 323, 341, 362, 376, 377, 377, 379, 384, 386, 386, 394, 395, 395, 408, 409, 412, 412, 414, 470, 477, 477, 486, 491, 491, 513, 515, 521, 521, 536, 544, 544, 560, 560, 561, 565, 571, 571, 622, 622, 635, 636, 643, 650], "ζ = 1/3*": [95, 97, 97, 100, 102, 102, 112, 119, 120, 120, 124, 124, 134, 134, 140, 140, 153, 161, 167, 168, 168, 179, 179, 191, 220, 223, 253, 253, 264, 264, 267, 267, 269, 272, 272, 275, 278, 278, 299, 300, 302, 302, 307, 307, 312, 319, 331, 331, 353, 359, 359, 363, 366, 366, 392, 392, 395, 395, 407, 414, 427, 433, 434, 434, 441, 441, 459, 471, 471, 475, 475, 479, 488, 499, 499, 509, 513, 513, 584, 584, 596, 597, 597, 609, 613, 613, 620, 620, 620, 628], "ζ = 1/2": [91, 95, 103, 104, 105, 106, 109, 111, 114, 124, 125, 130, 130, 137, 142, 148, 159, 160, 165, 177, 185, 190, 191, 195, 198, 203, 250, 252, 256, 260, 262, 267, 270, 272, 272, 278, 286, 286, 292, 293, 298, 306, 309, 313, 316, 319, 334, 335, 341, 353, 355, 360, 362, 370, 378, 380, 401, 403, 408, 414, 428, 431, 434, 448, 451, 453, 458, 460, 470, 474, 477, 490, 491, 497, 504, 515, 520, 524, 557, 578, 589, 595, 601, 603, 605, 611, 622, 626, 628, 637]}, "(0, 0, ζ)": {"ζ = 0": [0, 0, 0, 76, 76, 77, 77, 111, 119, 121, 132, 132, 153, 153, 158, 159, 176, 178, 183, 183, 191, 195, 195, 211, 211, 224, 250, 250, 257, 257, 266, 266, 271, 271, 272, 272, 288, 288, 292, 292, 310, 310, 313, 316, 316, 318, 318, 323, 362, 370, 376, 377, 377, 384, 386, 386, 394, 395, 395, 399, 408, 408, 412, 412, 414, 414, 477, 477, 486, 491, 491, 513, 515, 521, 521, 536, 544, 544, 560, 561, 561, 565, 571, 571, 621, 622, 635, 636, 643, 643], "ζ = 1/4*": [20, 20, 36, 58, 58, 94, 94, 96, 121, 122, 125, 125, 159, 159, 161, 162, 173, 174, 178, 178, 199, 199, 199, 209, 209, 220, 251, 251, 255, 255, 267, 267, 271, 271, 274, 274, 283, 283, 298, 298, 308, 308, 314, 316, 316, 317, 317, 321, 363, 369, 377, 378, 378, 383, 384, 384, 395, 396, 396, 398, 405, 405, 413, 413, 414, 414, 479, 479, 488, 488, 488, 504, 523, 524, 524, 535, 540, 540, 561, 563, 563, 565, 570, 570, 621, 622, 635, 636, 643, 643], "ζ = 1/2": [39, 39, 39, 39, 69, 69, 110, 110, 110, 110, 122, 122, 165, 165, 169, 169, 169, 169, 170, 170, 205, 205, 205, 205, 211, 211, 253, 253, 253, 253, 268, 268, 268, 268, 278, 278, 278, 278, 305, 305, 305, 305, 316, 316, 316, 316, 318, 318, 366, 366, 380, 380, 381, 381, 381, 381, 396, 396, 400, 400, 400, 400, 414, 414, 414, 414, 483, 483, 483, 483, 495, 495, 530, 530, 532, 532, 532, 532, 563, 563, 567, 567, 567, 567, 622, 622, 636, 636, 643, 643]}}, "density_of_states": {"bin_width_cm-1": 40, "percent_of_modes": [0, 1, 8, 8, 9, 2, 12, 10, 7, 7, 7, 8, 7, 2, 5, 7, 0]}, "mean_frequency_cm-1": 337, "mean_frequency_by_element_cm-1": {"Sc": 281, "In": 173, "O": 422}, "debye_temperature_of_the_mean_frequency_K": 646, "widest_gap_cm-1": 23, "branch_groups": [{"branches": 26, "range_cm-1": [0, 224], "kinetic_energy_percent": {"In": 77, "Sc": 12, "O": 11}}, {"branches": 64, "range_cm-1": [247, 650], "kinetic_energy_percent": {"O": 80, "Sc": 14}}], "zero_point_energy_meV_per_atom": 62.6, "vibrational_free_energy_meV_per_atom": {"50 K": 62, "100 K": 61, "200 K": 53, "298 K": 36, "600 K": -50, "1000 K": -222}, "vibrational_entropy_J_per_K_mol_atoms": {"50 K": 1.0, "100 K": 4.3, "200 K": 12.3, "298 K": 19.4, "600 K": 34.7, "1000 K": 46.9}, "isochoric_heat_capacity_J_per_K_mol_atoms": {"50 K": 2.5, "100 K": 7.6, "200 K": 15.7, "298 K": 19.7, "600 K": 23.4, "1000 K": 24.4}, "isochoric_specific_heat_at_298_K_J_per_g_K": 0.425, "mean_on_site_force_constant_N_per_m": {"Sc": 242, "In": 261, "O": 184}, "rms_displacement_along_one_axis_at_298_K_Å": {"Sc": 0.065, "In": 0.064, "O": 0.075}, "rms_displacement_along_one_axis_at_0_K_Å": {"Sc": 0.04, "In": 0.032, "O": 0.054}, "rms_displacement_by_axis_at_298_K_Å": {"Sc": {"c": 0.067, "perpendicular to c": 0.065}, "In": {"c": 0.067, "perpendicular to c": 0.062}, "O": {"c": 0.079, "perpendicular to c": 0.073}}}, "structure": {"cell": {"a": 5.441, "c": 14.524}, "sites": [["Sc", "4c", 0, 0, 0.1448], ["In", "4d", "1/3", "2/3", 0.0233], ["In", "4d", "1/3", "2/3", 0.3096], ["O", "6f", 0.2903, 0, 0.25], ["O", "12g", 0.0359, 0.3604, 0.9161]], "relaxed_in": "r²SCAN", "starting_structure": "a calculated one from the Alexandria database"}, "ground_state": {"method": "r²SCAN", "program": "dft", "energy_above_hull_meV_per_atom": 41, "magnetic_order": "none"}, "notes_on_the_results": {"notes": ["The zone's boundary is listed only where a wave doubles the cell. The softest mode there has 67% of its kinetic energy on In, 20% on O and 13% on Sc, and moves the atoms mostly perpendicular to c."]}, "run_times": {"this_property": ["r²SCAN single point (30 atoms, 72 k-points): 22 s on 4 vCPUs (AMD EPYC).", "r²SCAN single point, 70 runs: from 22 s (30 atoms, 72 k-points) to 2.4 min (60 atoms, 36 k-points) on 16 vCPUs (AMD EPYC), summing to 54 min.", "r²SCAN DFPT permittivity and Born charges with their ground state (30 atoms, 36 k-points, further k-points of its own for the field's response): 37 s on 16 vCPUs (AMD EPYC).", "phonopy, phonon spectrum and thermal properties from given force constants (30 atoms): 10 s on 4 vCPUs (AMD EPYC).", "phonopy, phonon density of states from given force constants (30 atoms): 5 s on 4 vCPUs (AMD EPYC).", "phonopy, phonon dispersion from given force constants (30 atoms): 2 s on 4 vCPUs (AMD EPYC).", "Together these used 15 vCPU-hours."]}}